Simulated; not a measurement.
{"formula": "Cu2CoCl4", "space_group": "I-42m", "property": "band gap", "method": {"name": "HSE06, without phonons or spin–orbit coupling", "program": "dft", "known_error": "In our tests on 44 magnetic insulators of 3d metals, HSE06 missed the measured gap, mostly an edge of absorption, by 0.7 eV on average, and was usually too wide."}, "notes": ["Whether the gap is direct is judged in the zone of the magnetic cell, which is twice as large as the crystal's primitive cell and folds its bands.", "Excitations within a partly filled d shell can absorb light far below this gap.", "The remaining notes are on the crystal's structure and ground state.", "r²SCAN binds monovalent Cu in halides too weakly against divalent Cu and the metal, by 0.3 to 0.5 eV for each Cu atom in our tests against measurement. So it makes the real CuCl, CuBr and CuI unstable, and halides with less Cu too stable.", "r²SCAN+U can choose the wrong magnetic order, or give one to a crystal that really has none."], "structure": {"cell": {"a": 5.371, "c": 10.448}, "sites": [["Cu", "4d", 0, 0.5, 0.25], ["Co", "2a", 0, 0, 0], ["Cl", "8i", 0.2484, 0.2484, 0.1239]], "relaxed_in": "r²SCAN+U (U = 2.3 eV on Co)", "starting_structure": "a calculated one, made by putting other elements into a structure from the Materials Project or the Crystallography Open Database and relaxing it with the learned potential PET-OMat"}, "values": {"band_gap_eV": 3.04, "gap_type": "indirect", "least_direct_gap_eV": 3.08, "sizes_of_the_largest_moments_within_atomic_spheres_μB": {"Co": 2.59}}, "ground_state": {"method": "r²SCAN+U", "program": "dft", "energy_above_hull_meV_per_atom": 33, "band_gap_eV": 1.6, "magnetic_order": "antiferromagnetic"}, "run_times": {"this_property": ["HSE06 single point with band energies (14 atoms, 30 k-points, bands at 7 k-points, spin-polarised): 86 s on 16 vCPUs (Intel Xeon)."]}}